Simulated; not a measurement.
{"formula": "Mn3TeO8", "space_group": "P1", "property": "spontaneous polarisation and its reversal", "method": {"name": "r²SCAN+U (U = 1.7 eV on Mn), with a search for a non-polar structure from which the Berry phase could be followed, at 0 K", "program": "The DFT code, with our own scripts for that search", "known_error": "The error of these figures isn't known, since our tests against measurement counted no such run."}, "notes": ["Of five far references that were found, DFT was given only the one that a learned potential, PET-OMat, chose after relaxing each itself. No value here is the potential's.", "The search can miss a real ferroelectric, as in our tests it did NaNO₂, which reverses by turning its groups.", "The values leave out spin–orbit coupling.", "The remaining notes are on the crystal's structure and ground state.", "In our tests on oxides, the gap in r²SCAN with a U missed measured ones by 0.5 eV on average, and was about as often too wide as too narrow.", "r²SCAN+U can choose the wrong magnetic order, or give one to a crystal that really has none."], "caution": "Some of these results are doubtful; see the notes after them.", "values": {"spontaneous_polarisation_μC_per_cm2": null, "switching_barrier_upper_bound_meV_per_atom": null, "polar_well_depth_upper_bound_meV_per_atom": null, "ideal_switching_field_upper_bound_MV_per_cm": null}, "structure": {"cell": {"a": 4.546, "b": 4.909, "c": 5.581, "alpha": 87.87, "beta": 87.43, "gamma": 85.61}, "sites": [["Mn", "1a", 0, 0, 0], ["Mn", "1a", 0.0123, 0.4994, 0.3125], ["Mn", "1a", 0.5049, 0.0023, 0.4891], ["Te", "1a", 0.5041, 0.4965, 0.7926], ["O", "1a", 0.2425, 0.1698, 0.2754], ["O", "1a", 0.2407, 0.6621, 0.0307], ["O", "1a", 0.2746, 0.1816, 0.7598], ["O", "1a", 0.2827, 0.6925, 0.5407], ["O", "1a", 0.7275, 0.3089, 0.5314], ["O", "1a", 0.729, 0.807, 0.7448], ["O", "1a", 0.7615, 0.331, 0.0219], ["O", "1a", 0.7684, 0.8351, 0.2599]], "relaxed_in": "r²SCAN+U (U = 1.7 eV on Mn)", "starting_structure": "a calculated one from the Open Quantum Materials Database"}, "ground_state": {"method": "r²SCAN+U", "program": "dft", "energy_above_hull_meV_per_atom": 29, "magnetic_order": "antiferromagnetic", "kind_of_order_is_decided_in_this_method": false}, "notes_on_the_results": {"notes": ["This run failed a check, so its figures are only in these notes, as calculated, and aren't given as values. The non-polar structure that was found is so distant that, without a firm path to it, it says little of the polar well.", "No polarisation or barrier is given. The reference is a non-polar structure halfway to the reversed crystal, but its moments aren't the crystal's. Each atom is taken straight to a nearby place of its kind in the reversed copy, so routes on which a group turns far, and most on which layers slide, aren't tried.", "Relaxed with its symmetry held, the reference has space group C2/m, and came out 29.0 meV per atom below the crystal.", "With its own axes and origin, it has a = 9.406 Å, b = 5.832 Å, c = 4.712 Å and beta = 95.38°, with Mn at 2a (0, 0, 0), Mn at 4f (0.25, 0.25, 0.5), Te at 2b (0, 0.5, 0), O at 4i (0.1523, 0, 0.3026), O at 4i (0.3483, 0, 0.6943) and O at 8j (0.0899, 0.2501, 0.8208).", "The search found only far references, which take a large shear, or a shift of over 1.2 Å for some atom or 0.56 Å as a root mean square. A real crystal may well not switch by so long a route.", "With a U this crystal's electrons have several states, which weren't searched again in the reference. That could therefore lie lower, so its energy, the well's depth and the field aren't given as values. Where a reference slides back into the crystal, it is relaxed again from a symmetric filling of the orbitals, which can leave it tens of meV per atom too high.", "The reference lies below the crystal, so the crystal is at best metastable.", "The remaining notes are on the crystal's structure and ground state.", "The magnetic order is undecided, since the lowest states are too close to rank with confidence.", "The gap depends on the order: in r²SCAN+U and on the same k-points, another state, with a net moment of 11.0 μB per formula unit, has a gap that is 0.70 eV narrower."]}, "run_times": {"this_property": ["The learned potential PET-OMat, screening of polarisation-switching paths (24 atoms, 5 paths): 47 s on 4 vCPUs (AMD EPYC).", "r²SCAN+U relaxation, 2 runs (24 atoms, spin-polarised): 18 s (75 k-points, 2 steps) and 62 s (80 k-points, 16 steps) on 16 vCPUs (AMD EPYC).", "r²SCAN+U single point (24 atoms, 168 k-points, spin-polarised): 23 s on 16 vCPUs (AMD EPYC).", "r²SCAN+U single point with band energies, 3 runs (24 atoms, 168 k-points, spin-polarised): from 24 s (bands at 15 k-points) to 47 s (bands at 154 k-points) on 16 vCPUs (AMD EPYC), summing to 1.8 min.", "Together these used 59 vCPU-minutes."]}}